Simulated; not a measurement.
{"formula": "BaSrF4", "space_group": "P4/mmm", "property": "relaxed structure and formation energy", "method": {"name": "r²SCAN", "program": "dft", "known_error": "On oxides and halides in our tests, it missed measured formation enthalpies by 0.07 eV per atom and volumes by 1% on average. Its competing phases and elements may have used any of our builds. Put on one zero, their energies agreed within 0.13 meV per atom in nine of ten, but about one magnetic run in fifty ended in another state."}, "notes": ["A learned potential took the relaxation's first steps, and DFT finished it. No distortion of lower symmetry was looked for, except any that an order of spins or orbitals brings, so the crystal may be unstable against one.", "The hull is built from a list of measured and predicted phases of these elements, in the same method. Most of those were relaxed by a learned potential and then loosely by DFT, which in a few left the potential's cell as it was.", "The formation energy is relative to bcc Ba, fcc Sr (ferromagnetic in r²SCAN, unlike the real metal; the moments lower that metal by about 8 meV per Sr atom) and F₂ molecules.", "The gap of a halide in r²SCAN is typically 25 to 35% too narrow, by our tests."], "values": {"formation_energy_eV_per_atom": -4.195, "energy_above_hull_meV_per_atom": 17, "cohesive_energy_eV_per_atom": 5.42, "band_gap_eV": 7.14, "gap_is_direct": false, "least_direct_gap_eV": 7.34, "density_g_per_cm3": 4.64, "volume_Å3_per_atom": 17.96, "magnetic_order": "none", "dimensions_of_bonding": 3, "is_polar": false, "nearest_neighbours_Å": {"Sr–F": 2.54, "Ba–F": 2.65}, "neighbours": {"Ba": "8 F at 2.65 Å [BaF₈ cube]", "Sr": "8 F at 2.54 Å [SrF₈ cube]", "F": "2 Sr at 2.54 Å and 2 Ba at 2.65 Å"}, "lowest_mixture_of_other_formulas": [{"formula": "BaF2", "space_group": "Fm-3m", "share_of_atoms": 0.5, "formation_energy_eV_per_atom": -4.183, "structure_is_from": "the Materials Project"}, {"formula": "SrF2", "space_group": "Fm-3m", "share_of_atoms": 0.5, "formation_energy_eV_per_atom": -4.24, "structure_is_from": "the Materials Project"}], "energy_above_that_mixture_meV_per_atom": 17}, "structure": {"cell": {"a": 4.224, "c": 6.039}, "sites": [["Ba", "1a", 0, 0, 0], ["Sr", "1d", 0.5, 0.5, 0.5], ["F", "4i", 0, 0.5, 0.2649]], "relaxed_in": "r²SCAN", "before_relaxation": {"source": "a calculated one from the Open Quantum Materials Database", "space_group": "P4/mmm", "cell": {"a": 4.123, "c": 5.893}, "sites": [["Ba", "1a", 0, 0, 0], ["Sr", "1d", 0.5, 0.5, 0.5], ["F", "4i", 0, 0.5, 0.2675]]}}, "notes_on_the_results": {"notes": ["Through its 8 F, Ba shares edges with 4 Ba and 8 Sr. Through its 8 F, Sr shares edges with 8 Ba and 4 Sr.", "Another structure of this formula, one from Alexandria in space group I4_1/amd, lies 3 meV per atom below the crystal, which counts as a tie, and has nearly the same volume.", "No moments survive from a start with parallel spins.", "The band gap is indirect, from a point near k = (0.29, 0.29, 0.5) to Γ. The least direct gap lies at Γ. Here k is in the reciprocal axes of the conventional cell."]}, "run_times": {"relaxation_and_ground_state": ["The learned potential PET-MAD, first guess at the structure, which DFT may not use (6 atoms): 11 s on 4 vCPUs (AMD EPYC).", "r²SCAN single point, 2 runs (6 atoms): 6 s (96 k-points, spin-polarised) and 8 s (384 k-points) on 4 vCPUs (AMD EPYC).", "r²SCAN relaxation (6 atoms, 96 k-points, 4 steps): 7 s on 4 vCPUs (AMD EPYC).", "r²SCAN single point with band energies, 3 runs (6 atoms, 96 k-points): from 6 s (bands at 25 k-points) to 8 s (bands at 78 k-points) on 4 vCPUs (AMD EPYC), summing to 20 s.", "Together these used 3.5 vCPU-minutes."]}}